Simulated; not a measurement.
{"formula": "Ta6Mo5Co", "space_group": "Immm", "property": "relaxed structure and formation energy", "method": {"name": "r²SCAN", "program": "dft", "known_error": "On magnetic metals in our tests, it missed measured formation enthalpies by 0.08 eV per atom and volumes by 2% on average. Its competing phases and elements may have used any of our builds. Put on one zero, their energies agreed within 0.13 meV per atom in nine of ten, but about one magnetic run in fifty ended in another state."}, "notes": ["A learned potential took the relaxation's first steps, and DFT finished it. No distortion of lower symmetry was looked for, except any that an order of spins or orbitals brings, so the crystal may be unstable against one.", "The values with spin–orbit coupling rest on a further run, with no atom moved and the spins started along c. All the others leave it out.", "The hull is built from a list of measured and predicted phases of these elements, in the same method. Most of those were relaxed by a learned potential and then loosely by DFT, which in a few left the potential's cell as it was.", "In our tests the cohesive energies of 22 transition metals missed by 0.4 eV per atom on average, and a compound carries its elements' errors in proportion.", "The states at the Fermi level are averaged over about 0.1 eV.", "A label such as Ta1 counts that element's sites, in the structure's order.", "The formation energy is relative to bcc Ta, bcc Mo and ferromagnetic fcc Co (lower in r²SCAN than its usual form).", "Our list of phases has no other structure of this formula, so none was compared.", "r²SCAN puts the magnetic metals Cr, Fe and Co too low in energy beside many of their compounds, so one that has been made can seem unstable, most of all where that element is among its competing phases. In our tests, the formation energies of CoSb, Co₂P, Zr₂Co, HfCo₂, FeGe, FeSi and Cr₃Si lay about 0.1 to 0.2 eV per atom above measured ones, but those of Pt's alloys with Cr or Fe (CrPt₃, FePt, FePt₃ and Fe₃Pt) lay about as far below.", "r²SCAN can give a metal moments that are too large, or that the real one lacks, and can choose the wrong order."], "structure": {"cell": {"a": 4.509, "b": 6.386, "c": 13.577}, "sites": [["Ta", "4g", 0, 0.2507, 0], ["Ta", "8l", 0, 0.2498, 0.3342], ["Mo", "2b", 0, 0.5, 0.5], ["Mo", "4i", 0, 0, 0.1669], ["Mo", "4j", 0.5, 0, 0.3363], ["Co", "2c", 0.5, 0.5, 0]], "relaxed_in": "r²SCAN", "before_relaxation": {"source": "a calculated one from the Alexandria database", "space_group": "Immm", "cell": {"a": 4.534, "b": 6.399, "c": 13.643}, "sites": [["Ta", "4g", 0, 0.251, 0], ["Ta", "8l", 0, 0.2498, 0.3341], ["Mo", "2b", 0, 0.5, 0.5], ["Mo", "4i", 0, 0, 0.167], ["Mo", "4j", 0.5, 0, 0.3362], ["Co", "2c", 0.5, 0.5, 0]]}}, "values": {"formation_energy_eV_per_atom": -0.179, "energy_above_hull_meV_per_atom": 21, "cohesive_energy_eV_per_atom": 6.9, "band_gap_eV": 0.0, "states_at_fermi_level_per_eV_per_atom": 0.54, "unenhanced_sommerfeld_coefficient_mJ_per_K2_per_mol_of_atoms": 1.28, "density_g_per_cm3": 13.8, "volume_Å3_per_atom": 16.29, "magnetic_order": "antiferromagnetic", "kind_of_order_is_decided_in_this_method": true, "net_moment_μB_per_formula_unit": 0.0, "formation_energy_with_spin_orbit_eV_per_atom": -0.186, "band_gap_with_spin_orbit_eV": 0.0, "states_at_fermi_level_with_spin_orbit_per_eV_per_atom": 0.56, "dimensions_of_bonding": 3, "is_polar": false, "nearest_neighbours_Å": {"Ta–Mo": 2.73, "Ta–Co": 2.76}, "neighbours": {"Ta1": "6 Mo (2 at 2.73 and 4 at 2.77 Å), 2 Co at 2.76 Å and 6 Ta (1 at 3.18, 4 at 3.19 and 1 at 3.20 Å)", "Ta2": "1 Co at 2.76 Å, 7 Mo (5 at 2.76, 1 at 2.78 and 1 at 2.81 Å) and 6 Ta (3 at 3.19, 1 at 3.20 and 2 at 3.21 Å)", "Mo1": "8 Ta (4 at 2.76 and 4 at 2.77 Å), 2 Co at 3.19 Å and 4 Mo at 3.20 Å", "Mo2": "8 Ta (4 at 2.76, 2 at 2.77 and 2 at 2.78 Å) and 6 Mo (2 at 3.19, 2 at 3.20 and 2 at 3.22 Å)", "Mo3": "8 Ta (2 at 2.73, 4 at 2.76 and 2 at 2.81 Å), 2 Co at 3.17 Å and 4 Mo (2 at 3.19 and 2 at 3.22 Å)", "Co": "8 Ta at 2.76 Å and 6 Mo (4 at 3.17 and 2 at 3.19 Å)"}, "lowest_mixture_of_other_formulas": [{"formula": "TaMo", "space_group": "Pm-3m", "share_of_atoms": 0.833, "formation_energy_eV_per_atom": -0.199, "structure_is_from": "OQMD"}, {"formula": "TaCo", "space_group": "Pm-3m", "share_of_atoms": 0.167, "formation_energy_eV_per_atom": -0.207, "structure_is_from": "the Materials Project"}], "energy_above_that_mixture_meV_per_atom": 21}, "notes_on_the_results": {"notes": ["The relaxed crystal is itself among the listed phases, one from Alexandria."]}, "run_times": {"relaxation_and_ground_state": ["The learned potential PET-OMat, first guess at the structure, which DFT may not use (12 atoms): 13 s on 4 vCPUs (AMD EPYC).", "r²SCAN single point, 3 runs (12 atoms): from 13 s (160 k-points, light settings) to 21 s (160 k-points, spin-polarised, light settings) on 4 vCPUs (AMD EPYC), summing to 48 s.", "r²SCAN single point, 9 runs (spin-polarised): from 9 s (12 atoms, 240 k-points, light settings) to 75 s (24 atoms, 240 k-points) on 16 vCPUs (AMD EPYC), summing to 3.7 min.", "r²SCAN relaxation, 2 runs (spin-polarised, 5 steps): 17 s (12 atoms, 192 k-points) and 1.9 min (24 atoms, 240 k-points) on 16 vCPUs (AMD EPYC).", "r²SCAN single point with band energies (24 atoms, 240 k-points, bands at 164 k-points, spin-polarised): 2.4 min on 16 vCPUs (AMD EPYC).", "r²SCAN single point with density of states (24 atoms, 50 k-points, 400-point k-mesh for the density of states, spin-polarised): 54 s on 16 vCPUs (AMD EPYC).", "r²SCAN+SOC single point with density of states (24 atoms, 50 k-points, 400-point k-mesh for the density of states): 2.7 min on 16 vCPUs (AMD EPYC).", "Together these used 3.3 vCPU-hours."]}}